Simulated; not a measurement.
{"formula": "Y2Pd4InSi3", "space_group": "P-4m2", "property": "electric field gradients and quadrupole couplings", "method": {"name": "r²SCAN", "program": "our DFT code", "known_error": "In our tests on 74 crystals, 83 quadrupole couplings of various elements lay typically 10% from the measured ones, and within 25% four times in five, though small ones can be far off."}, "notes": ["The gradients are for atoms at rest. Vzz is the tensor's principal value of largest size. A coupling is the size of eQVzz/h, for the isotope's tabulated quadrupole moment Q (Stone, IAEA, INDC(NDS)-0833, 2021). A site's number counts its element's sites in the structure's order.", "Spin–orbit coupling is left out, which can move the gradients at and beside In. In our tests it moved some heavy elements' by next to nothing, and Bi's in Bi₂Se₃ by over half."], "caution": "Some of these results are doubtful; see the notes after them.", "structure": {"cell": {"a": 4.147, "c": 10.528}, "sites": [["Y", "2g", 0, 0.5, 0.2393], ["Pd", "1a", 0, 0, 0], ["Pd", "1b", 0.5, 0.5, 0], ["Pd", "2g", 0, 0.5, 0.6519], ["In", "1c", 0.5, 0.5, 0.5], ["Si", "1d", 0, 0, 0.5], ["Si", "2g", 0, 0.5, 0.8746]], "relaxed_in": "r²SCAN", "starting_structure": "a guess, made by putting other elements into a known structure and scaling its cell"}, "values": {"sites": {"Y": {"Vzz_1e21_V_per_m2": 3.66, "asymmetry": 0.49}, "Pd1": {"Vzz_1e21_V_per_m2": 0.99, "asymmetry": 0.0, "isotope": "105Pd", "quadrupole_coupling_size_MHz": 15.8, "highest_NQR_line_MHz": 4.73}, "Pd2": {"Vzz_1e21_V_per_m2": 1.29, "asymmetry": 0.0, "isotope": "105Pd", "quadrupole_coupling_size_MHz": 20.7, "highest_NQR_line_MHz": 6.2}, "Pd3": {"Vzz_1e21_V_per_m2": 1.98, "asymmetry": 0.55, "isotope": "105Pd", "quadrupole_coupling_size_MHz": 31.6, "highest_NQR_line_MHz": 9.0}, "In": {"Vzz_1e21_V_per_m2": -9.53, "asymmetry": 0.0, "Vzz_axis": "along c", "isotope": "115In", "quadrupole_coupling_size_MHz": 178, "highest_NQR_line_MHz": 29.6}, "Si1": {"Vzz_1e21_V_per_m2": -1.12, "asymmetry": 0.0}, "Si2": {"Vzz_1e21_V_per_m2": -0.77, "asymmetry": 0.28}}}, "ground_state": {"method": "r²SCAN", "program": "our DFT code", "energy_above_hull_meV_per_atom": 67, "magnetic_order": "none"}, "notes_on_the_results": {"notes": ["By Löwdin's projections, In's p orbital along the axis of Vzz holds 0.93 electrons, and the two across it 0.70 each on average. These counts move charge from anions to cations, so they compare only between sites with like neighbours, and to about 0.03 electron. In our tests such counts followed large changes of a gradient, but not always those of about 10%.", "The gradient at Pd1, Pd2 and Pd3 is what is left of large parts that cancel. In our repeats of gradients over 0.3 × 10²¹ V/m² that passed our other checks, our DFT code's and VASP's sizes differed by over a quarter at 3 of 36 sites of Pd and 12 of 55 of Pt.", "At Y, Pd1, Pd2, Pd3, Si1 and Si2, a coarser mesh of k-points may change the gradient by up to a quarter, or by 0.04 × 10²¹ V/m² where it is small."]}, "run_times": {"this_property": ["Our DFT code, r²SCAN single point with electric field gradients (10 atoms, 2,250 k-points): 24 s on 16 vCPUs (AMD EPYC).", "Our DFT code, r²SCAN single point with electric field gradients (10 atoms, 968 k-points): 36 s on 4 vCPUs (AMD EPYC).", "Our DFT code, r²SCAN single point (10 atoms, 486 k-points): 33 s on 4 vCPUs (AMD EPYC).", "Together these used 11 vCPU-minutes."]}}